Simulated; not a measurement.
{"formula": "YTiSb", "space_group": "I4/mmm", "property": "plasma frequency and Fermi velocity", "method": {"name": "r²SCAN", "program": "The DFT code and BoltzTraP2 26.3.1", "known_error": "In our tests on 28 metals, its plasma frequencies missed the measured ones by 13% in the median and were mostly too high, most of all in the magnets Fe and FeSn, at 1.7 and 2.6 times the measured."}, "notes": ["BoltzTraP2 interpolated the bands from 864 irreducible k-points. The sums over the Fermi surface are at 300 K, without spin–orbit coupling, averaged over magnetic domains. The plasma frequency is Drude's, unscreened. All electrons are taken to have one mean free path λ, which isn't calculated. Correlations that make electrons heavier are left out.", "These are the figures of the magnetic order that is given, and can change much with that order.", "The remaining notes are on the crystal's structure and ground state.", "r²SCAN can give a metal moments that are too large, or that the real one lacks, and can choose the wrong order."], "structure": {"cell": {"a": 4.255, "c": 15.815}, "sites": [["Y", "4e", 0, 0, 0.1713], ["Ti", "4c", 0, 0.5, 0], ["Sb", "4e", 0, 0, 0.3721]], "relaxed_in": "r²SCAN", "starting_structure": "a calculated one from the Alexandria database"}, "values": {"plasma_frequency_eV": 2.19, "rms_fermi_velocity_1e5_m_per_s": 2.7, "resistivity_times_mean_free_path_1e-16_ohm_m2": 29.6, "lowest_plasma_frequency_eV": 1.72, "highest_plasma_frequency_eV": 2.39, "resistivity_times_mean_free_path_along_best_axis_1e-16_ohm_m2": 24.8, "resistivity_times_mean_free_path_along_worst_axis_1e-16_ohm_m2": 48.7}, "ground_state": {"method": "r²SCAN", "program": "dft", "energy_above_hull_meV_per_atom": 54, "magnetic_order": "antiferromagnetic"}, "notes_on_the_results": {"notes": ["The plasma frequency is 2.39 eV in the ab plane and 1.72 along c, with a root mean square of 2.19. On their own k-mesh, these sums have 0.60 states per eV and atom at the Fermi level.", "The resistivity times λ is 24.8 × 10⁻¹⁶ Ω m² in the ab plane and 48.7 along c, with a harmonic mean of 29.6."]}, "run_times": {"this_property": ["r²SCAN single point with band energies, 8 runs (12 atoms, 320 k-points, spin-polarised): from 24 s (bands at 60 k-points) to 2.3 min (bands at 320 k-points) on 16 vCPUs, summing to 7.6 min.", "BoltzTraP2, band interpolation and Boltzmann transport, 4 runs (12 atoms): from 3 s (14 bands, 60 irreducible k-points) to 6 s (16 bands, 864 irreducible k-points) on 4 vCPUs (Intel Xeon), summing to 16 s.", "Together these used 2.1 vCPU-hours."]}}